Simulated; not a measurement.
{"formula": "PbBiO2F", "space_group": "P3m1", "property": "refractive index and optical absorption", "method": {"name": "r²SCAN+rVV10 by independent particles, moved to HSE06's gap, without excitons, local fields, phonons or spin–orbit coupling", "program": "dft", "known_error": "In our tests on 54 crystals with direct gaps over 1.2 eV, it missed the refractive index measured below the gap by 3% on average, while Abbe numbers were about a quarter too high, and absorption near the edge was often only half the measured."}, "notes": ["Local fields would lower the index and the absorption most for light polarised perpendicular to its layers. In our tests on four layered semiconductors, that index less the one within the layers was 0.2 to 0.6 too high, so a large birefringence may be half the real one, and a small one many times too small or of the wrong sign. If p, d or f levels of Pb and Bi form a band edge, spin–orbit coupling mixes them, which can brighten a weak or forbidden transition, though not one that parity forbids.", "The onsets share the error of HSE06's gap. In our tests on ten halides of Tl or Pb, HSE06 without spin–orbit coupling missed the measured gap by 0.3 eV on average, either way.", "In our tests on five halides of Tl or Pb, HSE06's gap with the coupling was 0.4 to 1.0 eV narrower than the measured one.", "The remaining notes are on the crystal's structure and ground state.", "Without spin–orbit coupling, a wide gap in r²SCAN+rVV10 of an oxide of Bi is typically within about 10% of the measured edge of absorption.", "With spin–orbit coupling a gap in r²SCAN+rVV10 is usually too narrow, so it needn't be nearer the real one than the gap without."], "caution": "Some of these results are doubtful; see the notes after them.", "structure": {"cell": {"a": 3.955, "c": 6.118}, "sites": [["Pb", "1a", 0, 0, 0], ["Bi", "1b", "1/3", "2/3", 0.4772], ["O", "1a", 0, 0, 0.3899], ["O", "1b", "1/3", "2/3", 0.1262], ["F", "1c", "2/3", "1/3", 0.6965]], "relaxed_in": "r²SCAN+rVV10", "starting_structure": "a calculated one from the Materials Project"}, "values": {"refractive_index_at_long_wavelengths": 2.25, "electronic_permittivity": 5.08, "refractive_index_at_589_nm": 2.34, "refractive_index_at_589_nm_by_polarisation": {"across c": 2.35, "along c": 2.33}, "birefringence_at_long_wavelengths": 0.019, "birefringence_at_589_nm": 0.022, "abbe_number": 18, "onset_of_direct_absorption_at_1_per_μm_eV": 3.55, "onset_above_band_gap_eV": 0.42, "onset_of_direct_absorption_at_10_per_μm_eV": 4.08, "direct_absorption_at_589_nm_per_μm": 0, "efficiency_of_an_ideal_solar_cell_0.5_μm_thick_by_direct_absorption_percent": 0.9}, "ground_state": {"method": "r²SCAN+rVV10", "program": "dft", "energy_above_hull_meV_per_atom": 29, "magnetic_order": "none"}, "notes_on_the_results": {"notes": ["Every transition is moved up by 0.66 eV, which makes the least direct gap 3.53 eV, as in HSE06. The band gap in HSE06 is 3.13 eV, and without phonons nothing is absorbed between the two.", "The transition across r²SCAN+rVV10's least direct gap, at L, is weak: its Kane energy 2|p|²/m is 0.60 eV, as a mean over polarisations (0.69 across c and 0.42 along c). The first transition at that point whose mean Kane energy is 1 eV or more lies 0.30 eV higher.", "The polarisations' onsets lie close together: their spread, from where one reaches 1 per μm to where all do, is 0.03 eV.", "Up to 11 eV, the mean ε₂, smoothed, has peaks of 4.9 at 4.7 eV, 8.3 at 7.4 eV and 7.3 at 8.2 eV.", "Sunlight (AM1.5G) offers 1.2 mA/cm² above the band gap of 3.13 eV, of which a film 500 nm thick on a mirror, with no reflection at its front, absorbs 0.3. With only the radiative loss of a perfect absorber with that gap, a film's efficiency would be 0.9%. That counts only direct absorption. With so indirect a gap a real film also absorbs with a phonon's help, as silicon does, and could be far more efficient.", "Spin–orbit coupling, which is left out, narrows the least direct gap by 0.18 eV, and may move the onsets by as much.", "The remaining notes are on the crystal's structure and ground state.", "The crystal's relaxation began in space group Cm with 5 atoms in the primitive cell, and ended within 0.03 Å of the higher symmetry of space group P3m1."]}, "run_times": {"this_property": ["HSE06 single point with band energies (5 atoms, 147 k-points, bands at 4 k-points): 51 s on 16 vCPUs (AMD EPYC).", "r²SCAN+rVV10 single point with independent-particle optics, 2 runs (5 atoms, 192 k-points): 15 s (1 k-point for the optics, 10 empty bands) and 3.0 min (18 empty bands) on 4 vCPUs (AMD EPYC).", "Together these used 26 vCPU-minutes."]}}